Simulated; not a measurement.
{"formula": "Ni5Al", "space_group": "C2/m", "property": "magnetocrystalline anisotropy and orbital moments", "method": {"name": "r²SCAN with spin–orbit coupling, in the projected form, by second variation, summed by tetrahedra, without the spins' canting", "program": "dft", "known_error": "On 20 ferromagnetic metals in our tests, given their measured structures and orders, it had the measured easy direction for 16 and the anisotropy constant within a factor of two for 10, but another order can reverse its sign. r²SCAN has no unique form for spins that can tilt. On 60 random magnets with small cells, in the DFT code but with smearing, older PAW data and coarser k-meshes, the spin–orbit part in its multicollinear form, which we trust less, differed from the projected form's by a median of 21%, and had the other sign for 6."}, "notes": ["The anisotropy field is 2K/M, the magnetic hardness is √(K/μ₀M²), and the bound on the energy product is for a coercivity as large as that field.", "The anisotropy is for 0 K, and includes the dipolar energy. We haven't tested the orbital moments against measurements.", "An element's sites are numbered as they come in the structure.", "The remaining notes are on the crystal's structure and ground state.", "r²SCAN can give a metal moments that are too large, or that the real one lacks, and can choose the wrong order."], "caution": "The crystal's structure or ground state is in some doubt; see the notes after the results.", "structure": {"cell": {"a": 7.809, "b": 3.522, "c": 4.957, "beta": 107.57}, "sites": [["Ni", "2a", 0, 0, 0], ["Ni", "4i", 0.3324, 0, 0.1626], ["Ni", "4i", 0.3336, 0, 0.67], ["Al", "2c", 0, 0, 0.5]], "relaxed_in": "r²SCAN", "starting_structure": "a calculated one from the Alexandria database"}, "values": {"anisotropy_constant_MJ_per_m3": 0.41, "anisotropy_energy_meV_per_magnetic_atom": 0.033, "easy_axis": "[1 0 0.08]", "hard_axis": "b", "direction_is_clear_of_the_k_point_error": true, "anisotropy_field_T": 2.5, "magnetic_hardness_parameter": 1.76, "bound_on_the_energy_product_kJ_per_m3": 33, "spin_magnetisation_T": 0.41, "orbital_moments_μB": {"spins along [1 0 0.08]": {"Ni1": 0.03, "Ni2": 0.044, "Ni3": 0.026}, "spins along [0.16 0 1]": {"Ni1": 0.034, "Ni2": 0.045, "Ni3": 0.018}}}, "ground_state": {"method": "r²SCAN", "program": "dft", "energy_above_hull_meV_per_atom": 36, "magnetic_order": "ferromagnetic"}, "notes_on_the_results": {"notes": ["Spin–orbit coupling is added to the collinear state by second variation. In r²SCAN the spin moments within atomic spheres are Ni1 0.57, Ni2 0.58, Ni3 0.42, Al −0.04 μB.", "The easiest direction is [1 0 0.08]. Spins along [0.16 0 1] cost 0.0331 meV per magnetic atom more, and along b, the hardest, 0.0376. The barrier between the first two is K = 0.41 MJ/m³, to within about 0.03 from the k-points and how they are summed.", "In meV per magnetic atom, the energy along [0.16 0 1] less that along [1 0 0.08] is made of +0.0371 from spin–orbit coupling in second variation with smearing, −0.0046 from removing the smearing and +0.0005 from the dipolar fields between the atoms (without a sample's shape). Half the change in each element's spin–orbit energy is Ni +0.0376, Al +0.0000. That splits what two elements cause together equally between them, and would add up to the first part if second order were exact.", "Orbital moments are means over a site's atoms, projected on orthogonalised (Löwdin) atomic orbitals, in second variation, and positive where parallel to the atom's spin.", "The dipolar part is summed over the spin density of the run without spin–orbit coupling. It leaves out each atom's field on itself, taking an atom to be all the points that lie nearest to it.", "In its projected form, r²SCAN sees the spin density only along the direction that is being tested, so a tilt of the spins away from that direction has no exchange field. Symmetry lets the spins cant when they lie along some of these directions. The projected form leaves out the energy of that canting, which can exceed the whole anisotropy, and reverse its sign.", "The finest k-mesh has 4,608 points. The directions' energies are summed on it by tetrahedra, which have no smearing but converge more slowly with the k-mesh. The density, the spin and orbital moments and the elements' shares have a Gaussian smearing of 0.1 eV. The PAW data and the cutoff, of 528 eV, are the defaults of the DFT code.", "The remaining notes are on the crystal's structure and ground state.", "Another structure of this formula, one from Alexandria in space group Cmmm, lies 19 meV per atom below the crystal."]}, "run_times": {"this_property": ["r²SCAN single point (6 atoms, 576 k-points, spin-polarised): 20 s on 4 vCPUs (Intel Xeon).", "NumPy and SciPy, dipolar sum over the spin density: 2 s on 4 vCPUs (Intel Xeon).", "r²SCAN single point with force-theorem magnetic anisotropy, continued from the converged state (6 atoms, 576 k-points, 4,608-point k-mesh for the non-self-consistent bands, spin-polarised): 3.1 min on 4 vCPUs (Intel Xeon).", "Together these used 14 vCPU-minutes."]}}